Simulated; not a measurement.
{"material": "amorphous SiO₂/largely crystalline HfO₂ with an oxide layer of 50% Gd and 50% Ti", "family": "dipole layers between amorphous silica and largely crystalline hafnia", "design": {"dopant": "Gd", "codopant": "Ti", "share": 50}, "added_cations_1e14_per_cm2": {"Gd": 3.63, "Ti": 3.63}, "method": "Learned potentials made this structure. NEP89 quenched the two films, and PET-MAD relaxed them, and then, with every mass set to 25 u, melted the middle of the stack at 5000 K, held it at 3200 K for 4.5 ps, cooled it to 1400 K in 9 ps and then to 100 K, and relaxed it. r²SCAN in VASP at 420 eV (PAW, Γ point, dipole correction) then relaxed it for up to 12 steps, towards 0.12 eV/Å. Atoms tagged 0 stayed where the potentials put them, and those tagged 2 moved as one body. A threshold shift is the vacuum step of a blank, which is the same stack with a layer of HfO₂, less this stack's. The learned potential is poor for open 4f shells, so it melted Y in place of Gd, and only the DFT relaxation tells the two apart. There Gd is trivalent, with its 4f electrons held in the core, so their levels are left out of the gap. Our DFT code has no PAW file of Eu, Gd or Yb with 4f in the core, so VASP calculated these cells. The undoped ones are our DFT code's.", "check_against_measurements": "This method missed its check: for six elements, differences between mean shifts were 0.32 V off, where 0.25 was allowed and predicting no change gives 0.44. That supports a large change's direction, and not its size. The other quantities are unchecked. Measured with Gd alone, in other stacks: about −0.35 V from a cap of unknown dose, though +0.11 V without the gate's silicon overlayer (Caraveo-Frescas et al., Applied Physics Letters, 2012). Measured with Ti alone, in other stacks: about +0.25 V for 1 nm of its oxide (Maeng et al., Applied Physics Letters 96, 082905, 2010).", "limits": "There is no silicon channel, gate metal or fixed charge, and the layer was put at the interface by hand. The potentials have no explicit long-range electrostatics. PET-MAD's energies favour large dipoles more than r²SCAN's do, so it probably exaggerates differences between layers. The slab's free faces can set its gap. The melt's height is fixed by an assumed volume for each oxide, which the added thickness mostly repeats.", "note": "This is one small glass. Its step scatters from glass to glass by 0.6 to 1.2 V, depending on the layer, so only the mean of many is a prediction. A state's shares are of its weight inside VASP's PAW spheres, and another division would give other shares.", "zero_of_the_shifts": "The blank only adds HfO₂ to HfO₂, which should shift nothing, yet its vacuum step lies 0.26 ± 0.05 V from that of the stack with no layer, for an unknown cause. So the zero of these shifts is unsure by about that much, and those from the blank were mostly more negative than the measured ones.", "threshold_shift_of_all_cells_V": {"mean": -0.309, "standard_error": 0.072, "cells": 126, "mean_from_the_stack_with_no_layer": -0.04}, "r2SCAN": {"vacuum_step_hafnia_less_silica_eV": 0.623, "slab_gap_eV": 2.619, "highest_filled_state_shares": {"O": 0.9, "Si": 0.0, "Hf": 0.1, "Gd": 0.0, "Ti": 0.0}, "lowest_empty_state_shares": {"O": 0.1, "Si": 0.0, "Hf": 0.01, "Gd": 0.03, "Ti": 0.85}, "threshold_shift_V": -2.019, "largest_force_left_eV_per_angstrom": 0.117, "dopants": {"Gd": {"effective_coordination_number": 4.76, "oxygen_bond_angstrom": 2.274, "share_of_its_oxygens_on_Si": 0.38, "share_of_its_oxygens_on_Hf": 0.44}, "Ti": {"effective_coordination_number": 4.4, "oxygen_bond_angstrom": 1.867, "share_of_its_oxygens_on_Si": 0.2, "share_of_its_oxygens_on_Hf": 0.47}}, "Si_O_Si_bridges": 44, "oxygens_on_one_Si": 8, "O_O_bonds": 0}, "structure_from_the_learned_potentials": {"cell_angstrom": [10.5, 10.5, 29.0], "elements": "O O Si O Si O O O O O Si Si O O O O O O O Si O O Si O O O O O Si O O O O Si O Si O Si O O Si O O O Si O O O Si O Si Si Si Si Si O O O O O O O O O Si Si Si Si O Si O Si O O O Hf O O O O O O O Hf Hf O O O O O Hf Hf O O O O O O Hf Hf O O Hf O Hf O O Hf Hf O Hf Hf O O Hf O Hf O O Hf O O O O O O Hf O Hf O O Hf O O O Hf O Hf Hf O O Hf Hf O Gd O Gd O O O Gd O O O O Ti O O Gd Ti Ti O O Ti O O", "tags": "1110110010000111110001001100101010111010100110110100000000110000011111112122121211122221112122111121111112211221122212222121222211221112112221121111111111111111111111", "positions_angstrom": [[2.517, 3.779, 12.052], [0.027, 3.918, 9.569], [2.327, 0.449, 9.458], [2.556, 7.418, 8.671], [1.428, 3.233, 13.154], [8.291, 0.508, 13.061], [2.048, 0.667, 7.844], [3.734, 3.728, 5.91], [1.529, 9.592, 9.797], [0.396, 8.59, 7.627], [4.088, 7.032, 8.321], [5.14, 9.681, 6.792], [4.251, 5.845, 7.233], [1.683, 1.825, 13.913], [6.174, 9.088, 10.111], [6.316, 6.457, 11.661], [0.205, 7.49, 10.042], [6.478, 3.856, 15.66], [7.866, 5.01, 7.522], [4.957, 4.532, 6.595], [5.914, 10.472, 7.993], [8.229, 10.44, 9.249], [1.022, 4.642, 8.484], [4.654, 8.32, 7.531], [7.169, 1.757, 10.917], [9.805, 7.567, 12.774], [7.579, 8.41, 7.822], [7.849, 2.363, 8.261], [0.349, 2.593, 10.508], [9.134, 9.117, 5.75], [8.863, 3.228, 14.718], [1.551, 3.405, 7.572], [7.038, 4.43, 9.86], [1.189, 8.236, 8.975], [6.299, 2.101, 13.634], [10.198, 6.758, 11.398], [8.932, 5.732, 14.57], [7.139, 3.821, 8.341], [5.832, 2.772, 17.974], [9.204, 5.132, 5.378], [2.303, 5.153, 11.221], [6.347, 9.361, 5.716], [3.873, 10.435, 6.119], [2.212, 5.055, 9.583], [9.552, 7.24, 14.383], [7.524, 7.031, 5.635], [3.887, 4.516, 15.5], [1.736, 1.778, 10.188], [2.306, 0.413, 6.26], [3.844, 0.094, 10.116], [7.704, 5.474, 5.973], [7.001, 9.549, 8.817], [0.225, 5.644, 5.766], [2.143, 3.384, 6.031], [7.676, 8.526, 6.197], [5.615, 3.677, 7.812], [6.231, 4.824, 5.566], [2.024, 1.841, 5.527], [4.962, 6.688, 9.587], [9.674, 1.61, 10.148], [0.423, 7.21, 5.31], [0.58, 5.734, 7.36], [1.295, 9.807, 5.595], [1.266, 4.502, 5.202], [0.193, 8.676, 6.035], [4.816, 6.876, 11.159], [7.427, 5.274, 11.165], [8.172, 1.492, 9.655], [0.324, 7.184, 15.341], [6.956, 1.153, 12.463], [7.486, 4.298, 12.426], [4.974, 9.787, 10.975], [9.198, 6.83, 21.964], [2.466, 2.151, 18.134], [7.449, 9.582, 23.737], [5.702, 8.293, 23.358], [6.286, 6.088, 14.497], [2.203, 4.31, 21.774], [10.148, 10.099, 15.699], [3.953, 1.9, 23.796], [0.449, 5.315, 20.122], [2.266, 4.852, 17.936], [4.109, 2.937, 19.903], [9.205, 3.051, 23.362], [0.45, 0.466, 22.263], [5.707, 4.301, 21.777], [0.454, 1.9, 23.791], [7.584, 2.938, 19.999], [7.415, 1.024, 16.265], [3.769, 0.183, 20.128], [9.2, 8.294, 23.356], [9.54, 9.141, 19.678], [3.946, 9.584, 23.732], [7.45, 7.142, 23.784], [3.887, 5.398, 20.097], [9.043, 0.414, 18.279], [4.392, 7.134, 16.471], [0.615, 8.125, 20.11], [7.45, 5.71, 22.257], [4.361, 1.376, 18.567], [7.626, 8.624, 19.97], [6.641, 8.813, 17.503], [5.842, 9.156, 19.386], [8.344, 8.26, 14.856], [3.558, 6.422, 18.332], [3.948, 7.144, 23.784], [3.951, 4.339, 23.729], [2.177, 3.868, 19.67], [8.268, 9.487, 16.647], [0.446, 9.585, 23.728], [3.949, 5.713, 22.257], [7.631, 1.949, 18.312], [2.703, 9.204, 15.54], [7.455, 1.898, 23.798], [3.951, 0.466, 22.27], [0.452, 4.34, 23.725], [2.27, 9.142, 19.637], [5.704, 9.552, 21.779], [2.201, 6.832, 21.96], [5.705, 3.048, 23.364], [2.204, 1.58, 21.975], [4.075, 8.006, 19.59], [5.7, 6.826, 21.967], [0.428, 0.232, 20.142], [2.198, 9.556, 21.774], [9.203, 4.305, 21.774], [2.204, 3.052, 23.36], [5.704, 1.577, 21.982], [0.504, 1.353, 18.297], [9.589, 8.417, 17.686], [9.201, 1.58, 21.978], [7.452, 0.463, 22.271], [7.467, 5.461, 20.086], [8.868, 3.714, 17.803], [4.327, 9.954, 17.768], [2.2, 8.296, 23.353], [6.327, 0.607, 19.233], [5.758, 4.212, 19.626], [0.45, 5.715, 22.252], [7.455, 4.338, 23.732], [9.195, 9.555, 21.777], [1.03, 8.732, 16.525], [9.197, 4.385, 19.727], [0.451, 7.144, 23.779], [2.579, 2.814, 15.918], [5.355, 5.344, 17.926], [9.948, 1.281, 14.416], [3.592, 6.009, 11.672], [5.574, 9.382, 14.914], [0.343, 2.876, 19.578], [6.506, 8.097, 13.65], [4.51, 8.379, 11.744], [0.399, 2.333, 16.434], [0.166, 2.91, 12.109], [1.173, 4.21, 14.42], [4.359, 9.007, 16.208], [2.068, 7.712, 17.947], [5.72, 0.059, 12.179], [10.176, 4.426, 16.054], [6.064, 2.029, 15.491], [7.585, 4.445, 14.228], [0.928, 5.788, 11.799], [1.493, 10.144, 17.971], [5.246, 5.43, 15.993], [4.436, 1.604, 16.076], [8.822, 6.038, 10.951]]}, "structure_after_r2SCAN": {"cell_angstrom": [10.5, 10.5, 29.0], "elements": "O O Si O Si O O O O O Si Si O O O O O O O Si O O Si O O O O O Si O O O O Si O Si O Si O O Si O O O Si O O O Si O Si Si Si Si Si O O O O O O O O O Si Si Si Si O Si O Si O O O Hf O O O O O O O Hf Hf O O O O O Hf Hf O O O O O O Hf Hf O O Hf O Hf O O Hf Hf O Hf Hf O O Hf O Hf O O Hf O O O O O O Hf O Hf O O Hf O O O Hf O Hf Hf O O Hf Hf O Gd O Gd O O O Gd O O O O Ti O O Gd Ti Ti O O Ti O O", "tags": "1110110010000111110001001100101010111010100110110100000000110000011111112122121211122221112122111121111112211221122212222121222211221112112221121111111111111111111111", "positions_angstrom": [[2.578, 3.716, 11.884], [0.03, 3.926, 9.562], [2.294, 0.44, 9.447], [2.556, 7.418, 8.671], [1.559, 3.185, 13.049], [8.074, 0.092, 12.924], [2.048, 0.667, 7.844], [3.734, 3.728, 5.91], [1.477, 9.596, 9.802], [0.396, 8.59, 7.627], [4.088, 7.032, 8.321], [5.14, 9.681, 6.792], [4.251, 5.845, 7.233], [1.83, 1.776, 13.771], [6.202, 9.131, 10.141], [6.378, 6.493, 11.59], [0.21, 7.43, 9.96], [6.731, 3.955, 15.521], [7.866, 5.01, 7.522], [4.957, 4.532, 6.595], [5.914, 10.472, 7.993], [8.254, 10.436, 9.188], [1.022, 4.642, 8.484], [4.654, 8.32, 7.531], [7.187, 1.708, 10.903], [9.862, 7.619, 12.63], [7.579, 8.41, 7.822], [7.849, 2.363, 8.261], [0.353, 2.595, 10.493], [9.134, 9.117, 5.75], [9.063, 3.264, 14.58], [1.551, 3.405, 7.572], [7.022, 4.44, 9.832], [1.189, 8.236, 8.975], [6.442, 2.078, 13.602], [10.237, 6.714, 11.322], [9.22, 5.743, 14.408], [7.139, 3.821, 8.341], [6.101, 2.717, 17.633], [9.204, 5.132, 5.378], [2.364, 5.14, 11.166], [6.347, 9.361, 5.716], [3.873, 10.435, 6.119], [2.243, 5.061, 9.526], [9.771, 7.259, 14.253], [7.524, 7.031, 5.635], [4.177, 4.517, 15.087], [1.727, 1.774, 10.158], [2.306, 0.413, 6.26], [3.813, 0.06, 9.998], [7.704, 5.474, 5.973], [7.001, 9.549, 8.817], [0.225, 5.644, 5.766], [2.143, 3.384, 6.031], [7.676, 8.526, 6.197], [5.615, 3.677, 7.812], [6.231, 4.824, 5.566], [2.024, 1.841, 5.527], [4.988, 6.695, 9.562], [9.681, 1.611, 10.13], [0.423, 7.21, 5.31], [0.58, 5.734, 7.36], [1.295, 9.807, 5.595], [1.266, 4.502, 5.202], [0.193, 8.676, 6.035], [4.855, 6.875, 11.146], [7.448, 5.277, 11.128], [8.182, 1.476, 9.642], [0.622, 7.226, 15.08], [6.887, 1.07, 12.42], [7.54, 4.252, 12.329], [4.903, 9.79, 10.925], [9.419, 6.781, 21.653], [2.651, 2.096, 17.968], [7.669, 9.534, 23.426], [5.922, 8.245, 23.047], [6.618, 6.181, 14.295], [2.423, 4.261, 21.463], [10.34, 10.085, 15.537], [4.173, 1.851, 23.485], [0.668, 5.261, 19.787], [2.483, 4.736, 17.58], [4.374, 2.9, 19.576], [9.425, 3.002, 23.051], [0.67, 0.417, 21.952], [5.927, 4.253, 21.466], [0.675, 1.851, 23.48], [7.75, 2.9, 19.749], [7.647, 1.011, 16.06], [4.012, 0.111, 19.835], [9.42, 8.246, 23.045], [9.777, 9.076, 19.432], [4.166, 9.535, 23.421], [7.67, 7.093, 23.473], [4.058, 5.337, 19.78], [9.258, 0.356, 18.076], [4.54, 7.124, 16.216], [0.86, 8.074, 19.843], [7.671, 5.662, 21.947], [4.587, 1.322, 18.284], [7.835, 8.633, 19.641], [6.787, 8.764, 17.226], [6.02, 9.119, 19.135], [8.588, 8.256, 14.782], [3.747, 6.377, 18.04], [4.168, 7.095, 23.473], [4.171, 4.29, 23.418], [2.402, 3.804, 19.388], [8.462, 9.448, 16.513], [0.666, 9.536, 23.417], [4.169, 5.664, 21.947], [7.862, 1.882, 18.106], [2.903, 9.22, 15.269], [7.675, 1.849, 23.488], [4.171, 0.417, 21.959], [0.672, 4.292, 23.414], [2.499, 9.089, 19.361], [5.925, 9.504, 21.468], [2.422, 6.784, 21.649], [5.925, 2.999, 23.053], [2.424, 1.531, 21.664], [4.29, 7.934, 19.287], [5.92, 6.777, 21.656], [0.662, 0.169, 19.86], [2.418, 9.507, 21.463], [9.423, 4.256, 21.463], [2.424, 3.003, 23.049], [5.924, 1.528, 21.671], [0.719, 1.305, 18.074], [9.813, 8.361, 17.456], [9.422, 1.532, 21.667], [7.672, 0.414, 21.96], [7.687, 5.414, 19.773], [9.065, 3.605, 17.584], [4.511, 9.9, 17.518], [2.42, 8.247, 23.042], [6.511, 0.569, 18.942], [5.985, 4.19, 19.322], [0.67, 5.666, 21.941], [7.675, 4.29, 23.421], [9.415, 9.507, 21.466], [1.27, 8.748, 16.29], [9.418, 4.331, 19.463], [0.671, 7.096, 23.469], [2.81, 2.916, 15.792], [5.529, 5.311, 17.63], [10.078, 1.306, 14.326], [3.654, 5.967, 11.636], [5.781, 9.381, 14.636], [0.551, 2.828, 19.34], [6.965, 8.415, 13.304], [4.457, 8.376, 11.645], [0.58, 2.288, 16.234], [0.213, 2.9, 12.088], [1.381, 4.205, 14.277], [4.566, 8.992, 15.933], [2.265, 7.664, 17.672], [5.528, 0.169, 12.098], [10.401, 4.451, 15.942], [6.258, 2.118, 15.482], [7.788, 4.541, 14.108], [0.981, 5.769, 11.737], [1.729, 10.121, 17.719], [5.471, 5.513, 15.677], [4.602, 1.574, 15.961], [8.854, 6.016, 10.884]]}, "run_times": ["melt and quench of 2 cells with the learned potential PET-MAD, 64 runs (166 atoms): 3,699 to 5,642 s each on 4 vCPUs (AMD EPYC).", "r²SCAN relaxation in VASP, 128 runs (166 atoms): 1,316 to 18,866 s each on 16 vCPUs (AMD EPYC, Intel Xeon).", "HSE06 single point in VASP, 4 runs (166 atoms): 1,279 to 2,992 s each on 16 vCPUs (AMD EPYC, Intel Xeon)."]}